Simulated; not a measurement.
{"formula": "Ba2Ca2BiSbO", "space_group": "I4mm", "property": "orbital make-up of the electronic states", "method": {"name": "r²SCAN+rVV10, with Löwdin's projections of the states", "program": "our DFT code", "known_error": "In our tests on 61 crystals, our DFT code and VASP agreed within 0.05 eV on a centre and 1 point on a share nine times in ten, but another choice of orbitals often changes a share by 10 to 60% of itself, and typically moves a centre by 0.1 eV, or by 0.3 for an early metal's d and 0.7 for a metal's p."}, "notes": ["Our DFT code projects the states on free atoms' orbitals, made orthogonal by Löwdin's method, and our own script averages over energy, so counts and shares are approximate.", "A shell's centre is the mean energy of the middle 80% of its filled states, over all its element's atoms, and its marks are the means around their 10% and 90% points. Its count includes its share of the bonds, so a formally empty shell has one too.", "What a shell has below the lowest energy that is counted, as in the 2s bands of N, O and F, is left out, so its count can be short.", "Energies are from the valence-band top, and states are counted down to −12 eV, or −17 for Ba 5p, Bi 6s and Sb 5s. A shell may have gaps between its marks, so its centre is a mean and needn't be a level. Weight in a distant band can pull a mark far out, and the centre too.", "The shares of the highest filled and the lowest empty state are means over any states that are degenerate with them. Those within 0.3 eV can differ, since a flatter band nearby can outweigh that state.", "The rest of the states lies in shells that aren't named, such as most elements' outer s, or in no orbital, as between the atoms. Most metals' empty p shells aren't projected on, so their neighbours' counts and shares take in part of that weight.", "The empty d shells of Ba and Ca are projected on for the shares, and not for the counts.", "The d shells of Ba and Ca are wide enough to take in part of the neighbours' states, so their weight in the filled states can be too high.", "These states are calculated without spin–orbit coupling, which would split Ba 5p, Bi 6p and Sb 5p, and could mix or swap the make-up of the band edges.", "The remaining notes are on the crystal's structure and ground state.", "The ground state's two gaps alone don't show whether spin–orbit coupling has inverted the bands.", "Without spin–orbit coupling, the gap in r²SCAN+rVV10 of a compound of Pb, Bi or Po can be far wider than the real one, as it is in PbTe and Bi₂Te₃.", "With spin–orbit coupling a gap in r²SCAN+rVV10 is usually too narrow, unless the bands are inverted, so it needn't be nearer the real one than the gap without."], "values": {"filled_shells": {"Ba 5p": {"electrons_per_atom": 6.0, "centre_eV": -13.41, "lower_mark_eV": -13.6, "upper_mark_eV": -13.1}, "Bi 6s": {"electrons_per_atom": 1.8, "centre_eV": -9.75, "lower_mark_eV": -10.3, "upper_mark_eV": -9.6}, "Bi 6p": {"electrons_per_atom": 4.9, "centre_eV": -1.21, "lower_mark_eV": -2.1, "upper_mark_eV": -0.6}, "Sb 5s": {"electrons_per_atom": 1.8, "centre_eV": -8.19, "lower_mark_eV": -8.4, "upper_mark_eV": -7.9}, "Sb 5p": {"electrons_per_atom": 4.9, "centre_eV": -1.32, "lower_mark_eV": -2.1, "upper_mark_eV": -0.7}, "O 2p": {"electrons_per_atom": 5.4, "centre_eV": -3.26, "lower_mark_eV": -3.8, "upper_mark_eV": -2.5}}, "shares_within_0.3_eV_of_the_valence_band_top_percent": {"Bi 6p": 55, "Sb 5p": 26, "Ba 5d": 9, "O 2p": 4, "Ca 3d": 3, "the rest": 4}, "shares_within_0.3_eV_of_the_conduction_band_bottom_percent": {"Ba 5d": 77, "Ca 3d": 10, "Bi 6p": 4, "Sb 5p": 3, "the rest": 5}, "shares_of_the_highest_filled_state_percent": {"Bi 6p": 56, "Sb 5p": 35, "O 2p": 3, "Ba 5d": 1, "Ca 3d": 1, "the rest": 4}, "shares_of_the_lowest_empty_state_percent": {"Ba 5d": 82, "Ca 3d": 13, "the rest": 6}}, "structure": {"cell": {"a": 4.908, "c": 17.73}, "sites": [["Ba", "2a", 0, 0, 0], ["Ba", "2a", 0, 0, 0.3293], ["Ca", "4b", 0, 0.5, 0.1623], ["Bi", "2a", 0, 0, 0.7914], ["Sb", "2a", 0, 0, 0.5368], ["O", "2a", 0, 0, 0.1616]], "relaxed_in": "r²SCAN+rVV10", "starting_structure": "a calculated one from the Open Quantum Materials Database"}, "ground_state": {"method": "r²SCAN+rVV10", "program": "our DFT code", "energy_above_hull_meV_per_atom": 1, "magnetic_order": "none"}, "notes_on_the_results": {"notes": ["The highest energy at which Ba 5p holds most of the states is −13.20 eV, and the next band begins 3.15 eV above that."]}, "run_times": {"this_property": ["Our DFT code, r²SCAN+rVV10 single point with density of states, 2 runs (7 atoms, 6×6×6 k-mesh, 12×12×12 k-mesh for the density of states): 24 to 26 s each on 16 vCPUs (AMD EPYC).", "Of these, the runs added for the analysis of the shells (methods run: r²SCAN+rVV10) used 6.9 vCPU-minutes.", "Of these, the runs added for the analysis of the band edges (methods run: r²SCAN+rVV10) used 6.4 vCPU-minutes.", "A calculation may also rest on runs that weren't added for it."]}}